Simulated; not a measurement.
{"formula": "Mn3Ge", "space_group": "I4/mmm", "property": "magnetocrystalline anisotropy and orbital moments", "method": {"name": "r²SCAN with spin–orbit coupling, in the projected form, by second variation, summed by tetrahedra", "program": "dft", "known_error": "On 20 ferromagnetic metals in our tests, given their measured structures and orders, it had the measured easy direction for 16 and the anisotropy constant within a factor of two for 10, but another order can reverse its sign. r²SCAN has no unique form for spins that can tilt. On 60 random magnets with small cells, in the DFT code but with smearing, older PAW data and coarser k-meshes, the spin–orbit part in its multicollinear form, which we trust less, differed from the projected form's by a median of 21%, and had the other sign for 6. In the projected form, second variation came within 10% of self-consistent runs for 56 of the 58 of those that had both."}, "notes": ["The anisotropy field is 2K/M, the magnetic hardness is √(K/μ₀M²), and the bound on the energy product is for a coercivity as large as that field.", "The anisotropy is for 0 K, and includes the dipolar energy. We haven't tested the orbital moments against measurements.", "The remaining notes are on the crystal's structure and ground state.", "r²SCAN can give a metal moments that are too large, or that the real one lacks, and can choose the wrong order.", "r²SCAN's large moments on Mn made several metals' volumes over 5% too large in our tests."], "structure": {"cell": {"a": 3.754, "c": 7.286}, "sites": [["Mn", "2a", 0, 0, 0], ["Mn", "4d", 0, 0.5, 0.25], ["Ge", "2b", 0, 0, 0.5]], "relaxed_in": "r²SCAN", "starting_structure": "a calculated one from the Open Quantum Materials Database"}, "values": {"anisotropy_constant_MJ_per_m3": 1.68, "anisotropy_energy_meV_per_magnetic_atom": 0.18, "easy_axis": "c", "direction_is_clear_of_the_k_point_error": true, "anisotropy_field_T": 16, "magnetic_hardness_parameter": 5.42, "bound_on_the_energy_product_kJ_per_m3": 14, "spin_magnetisation_T": 0.27, "orbital_moments_μB": {"spins along c": {"Mn1": 0.013, "Mn2": 0.015}, "spins along a": {"Mn1": 0.011, "Mn2": 0.015}}}, "measured": ["Measured: magnetic anisotropy constant 0.91 MJ/m³ (D0_22, 298 K).", "Measured: saturation magnetisation 0.09 T (D0_22, 298 K)."], "ground_state": {"method": "r²SCAN", "program": "dft", "energy_above_hull_meV_per_atom": 0, "magnetic_order": "ferrimagnetic"}, "notes_on_the_results": {"notes": ["In the calculated order, spins are opposed in all of the Mn1–Mn2 pairs at 2.62 Å and in none of the Mn2–Mn2 pairs at 2.65 Å. An element's sites are numbered as they come in the structure. The real crystal's pattern can be another.", "Spin–orbit coupling is added to the collinear state by second variation. In r²SCAN the spin moments within atomic spheres are Mn1 −3.60, Mn2 2.49, Ge −0.08 μB.", "The easy axis is c. Spins at right angles to it, along a, cost 0.179 meV per magnetic atom more, so K = 1.68 MJ/m³, to within about 0.01 from the k-points and how they are summed.", "In meV per magnetic atom, the energy along a less that along c is made of +0.240 from spin–orbit coupling in second variation with smearing, +0.001 from removing the smearing and −0.063 from the dipolar fields between the atoms (without a sample's shape). Half the change in each element's spin–orbit energy is Mn +0.222, Ge +0.015. That splits what two elements cause together equally between them, and would add up to the first part if second order were exact.", "Orbital moments are means over a site's atoms, projected on orthogonalised (Löwdin) atomic orbitals, in second variation, and positive where parallel to the atom's spin.", "The dipolar part is summed over the spin density of the run without spin–orbit coupling. It leaves out each atom's field on itself, taking an atom to be all the points that lie nearest to it. With touching spheres as the atoms, it would be −0.061 meV per magnetic atom, in place of −0.063.", "In its projected form, r²SCAN sees the spin density only along the direction that is being tested, so a tilt of the spins away from that direction has no exchange field.", "The finest k-mesh has 6,912 points. The directions' energies are summed on it by tetrahedra, which have no smearing but converge more slowly with the k-mesh. The density, the spin and orbital moments and the elements' shares have a Gaussian smearing of 0.1 eV. The PAW data and the cutoff, of 528 eV, are the defaults of the DFT code."]}, "run_times": {"this_property": ["r²SCAN single point (4 atoms, 864 k-points, spin-polarised): 9 s on 4 vCPUs (Intel Xeon).", "NumPy and SciPy, dipolar sum over the spin density: 1 s on 4 vCPUs (Intel Xeon).", "r²SCAN single point with force-theorem magnetic anisotropy, continued from the converged state (4 atoms, 864 k-points, 6,912-point k-mesh for the non-self-consistent bands, spin-polarised): 67 s on 4 vCPUs (Intel Xeon).", "Together these used 5.1 vCPU-minutes."]}}